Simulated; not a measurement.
{"formula": "BaRuGaP", "space_group": "P4/nmm", "property": "optical response and colour of a metal", "method": {"name": "r²SCAN", "program": "dft", "known_error": "In our tests on 21 metals, its reflectance near 633 nm missed the measured one by 4 percentage points in the median, but by 19 to 28 in copper, TiN and AuAl₂, and in an earlier test by 38 in VN."}, "notes": ["The spectrum is that of independent particles, without local fields or spin–orbit coupling. The free electrons' damping isn't calculated, but taken as 0.1 eV. The transitions between bands are smeared by 0.1 eV, and their lifetimes, which would smooth peaks and dips, are left out.", "A reflectance is a flat surface's at normal incidence, and the colour is that of its mirror reflection in daylight. They and ε are means over polarisations. The film is free-standing and has that mean ε, and the sunlight is AM1.5G. The sphere is far smaller than the wavelength, and a value for a range is a mean over photon energy. The dip is the lowest clear local minimum from 390 to 750 nm, and its place is only rough.", "Local fields would change ε most for light polarised perpendicular to its layers.", "The lowest plasmon is taken as the first energy at which ε₁ rises through zero with an ε₂ under 2, or under 5 if that zero is sharp. The strongest peak of energy loss can lie far higher. Over 8 eV ε₁ often grazes zero, so the plasmon can be many eV wide, and another zero could have counted. Its energy hasn't been tested against measurement."], "values": {"unscreened_plasma_energy_of_free_electrons_eV": 4.68, "least_unscreened_plasma_energy_over_polarisations_eV": 1.01, "polarisation_of_plasmon_and_onset": "across c", "lowest_plasmon_eV": 10.5, "interband_onset_eV": null, "reflectance_percent": {"450 nm": 37, "550 nm": 47, "633 nm": 53, "650 nm": 55}, "permittivity_at_633_nm": {"ε1": -4.8, "ε2": 10}, "dip_in_reflectance": {"wavelength_nm": 440, "reflectance_percent": 34}, "interband_ε2": {"0.5 eV": 20, "0.75 eV": 28, "1 eV": 23, "1.25 eV": 20, "1.5 eV": 17, "2 eV": 9.6, "3 eV": 9.1, "5 eV": 6.6}, "plasmonic_quality_−ε1/ε2_at_633_nm": 0.47, "colour_CIELAB": {"L*": 74, "a*": 1, "b*": 10, "C*": 11}, "sunlight_absorbed_by_an_opaque_piece_percent": 43, "daylight_through_a_10_nm_film_percent": 43, "width_of_hyperbolic_range_eV": 0.28, "absorption_of_a_small_sphere_in_water_um2_per_um3": {"400 to 700 nm": 25, "700 to 1350 nm": 6.5}, "mean_interband_ε2_from_800_to_2500_nm": 22}, "structure": {"origin_choice": 2, "cell": {"a": 3.998, "c": 12.065}, "sites": [["Ba", "2c", 0.25, 0.25, 0.2438], ["Ru", "2a", 0.75, 0.25, 0], ["Ga", "2b", 0.75, 0.25, 0.5], ["P", "2c", 0.25, 0.25, 0.903]], "relaxed_in": "r²SCAN", "starting_structure": "a calculated one from the Alexandria database"}, "ground_state": {"method": "r²SCAN", "program": "dft", "energy_above_hull_meV_per_atom": 123, "magnetic_order": "none"}, "notes_on_the_results": {"notes": ["The free electrons' plasma energy is 4.68 eV (5.7 across c and 1.0 along c). The plasmon is given for light polarised across c, where the crystal conducts best. That polarisation's ε₁ first rises through zero at 2.82 eV, but with an ε₂ of 8.9 that is too damped to count as a plasmon. The lowest zero that is sharp, or has little loss, is the plasmon at 10.50 eV.", "Up to 8 eV, the mean ε₂ of the transitions between bands has local peaks of 29 at 0.8 eV and 7.2 at 5.5 eV. For light polarised across c, the ε₂ of the transitions between bands is already over 1 at 0.3 eV, the lowest energy that is looked at, so no onset is given. A clear window, in which it stays under 1 just above the plasmon, is looked for only where the plasmon lies under 5 eV.", "At 633 nm, by axis, ε is −7.1 + 12i across c and −0.18 + 7.4i along c. Depending on the polarisation, it reflects 60% across c and 38% along c, a contrast of 23 points by the unrounded values.", "Between 0.5 and 5 eV, a small sphere of it in water absorbs with its most prominent peak at 4.12 eV, where its cross-section for each volume is 64 μm² per μm³ and ε is −2.2 + 4.6i for the polarisation that absorbs most. The sphere's plasmon needs ε₁ near −3.5 and a small ε₂.", "From 0.3 eV, the lowest energy that is looked at, to 0.58 eV the crystal is hyperbolic: ε₁ is negative for one polarisation and positive for another, and in both larger in size than ε₂. The loss matters least at 0.36 eV, where ε is −241 + 95i across c and 27 + 18i along c. Its upper end is set by the positive ε₁, and just beyond it ε is 25 + 26i along c."]}, "run_times": {"this_property": ["r²SCAN single point with independent-particle optics (8 atoms, 324 k-points, 162-point k-mesh for the optics, 120 bands, k·p interpolation between the k-points): 62 s on 4 vCPUs (Intel Xeon)."]}}